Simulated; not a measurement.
{"formula": "Cu3PSe2S2", "space_group": "Pmn2_1", "property": "point defect", "of": {"defect": "Cl on S's site"}, "method": {"name": "HSE06 supercell at one k-point, with the atoms held where r²SCAN left them after a search in PBEsol, and corrected for its size", "program": "VASP 6.6.1, with our DFT code for the band gap and the permittivities, and pydefect 0.10.1 for the correction"}, "notes": ["Charges from +1 to −1 were calculated, in a supercell of 64 atoms whose images lie 11.6 Å apart. There, at one mean-value k-point, away from Γ, VASP relaxed ten defect structures with PBEsol, and then, with r²SCAN, the best at each charge that the defect held. A relaxation stops, often at its first step in the second functional, once it is predicted to gain under 4 meV more in the first or 8 meV in the second, and that gain is counted. One that runs out of steps may have up to 50 meV left. The size correction (after Kumagai and Oba) uses a static permittivity of 11.4 to 11.8 by axis.", "Only the nearest neighbours are listed, so longer bonds may be left out.", "The remaining notes are on the crystal's structure and ground state.", "r²SCAN puts Cu's and Ag's filled d levels too high, so such a compound's gap is typically 0.6 to 1.1 eV too narrow, and can close."], "caution": "Some of these results are doubtful; see the notes after them.", "values": {"host_band_gap_eV": 1.57, "stable_charges": [0, -1], "further_charges_may_be_stable": true, "transition_levels": [{"charges": "0/-1", "above_valence_band_eV": null, "below_conduction_band_eV": null}]}, "structure": {"cell": {"a": 7.371, "b": 6.509, "c": 6.238}, "sites": [["Cu", "2a", 0, 0.1721, 0], ["Cu", "4b", 0.2476, 0.3406, 0.4621], ["P", "2a", 0, 0.8188, 0.492], ["Se", "2a", 0, 0.1435, 0.6127], ["Se", "2a", 0, 0.8241, 0.1311], ["S", "4b", 0.2348, 0.6623, 0.6016]], "relaxed_in": "r²SCAN", "starting_structure": "a calculated one from the Materials Project"}, "ground_state": {"method": "r²SCAN", "program": "our DFT code", "energy_above_hull_meV_per_atom": 19, "magnetic_order": "none"}, "notes_on_the_results": {"notes": ["VASP then ran HSE06 on two of the defect's structures and on the perfect cell, with the atoms held. Those are the states that were stable in r²SCAN or might become so, and the hybrid hasn't tested any other charge. The valence-band top is the perfect cell's highest level, moved by r²SCAN's step from its k-point to the true top, and the gap of 1.6 eV is HSE06's by our DFT code.", "A carrier is widely spread in the hybrid. In so small a cell its exchange with itself and the size correction then make its level too deep, so that isn't settled. In our tests such acceptors came out 0.15 to 0.35 eV deeper than measured.", "As the Fermi level rises through the gap, the defect's charge goes from 0 to −1. (0/−1) isn't settled, and came out 0.47 eV above the valence-band top and 1.11 eV below the conduction-band bottom. No positive state was found to be stable in the gap.", "Counting from the valence-band top, the study from r²SCAN's energies, in the same gap, has (0/−1) shallow, about 0.061 eV from the valence-band top by a hydrogen-like model. Not all of that study's levels are settled.", "At a charge of 0, with one unpaired electron and 50% of the atoms' spin on two Se, one P, one S and two Cu, it has 3 Cu at 2.32 to 2.36 Å, where S had 1 P at 2.12 Å and 3 Cu at 2.25 to 2.32 Å (of which 1 P is now 2.94 Å away), and lies 0.8 Å off the site. At a charge of −1, it has 3 Cu at 2.32 to 2.37 Å, where S had 1 P at 2.12 Å and 3 Cu at 2.25 to 2.32 Å (of which 1 P is now 3.04 Å away), and lies 0.9 Å off the site.", "At a charge of 0, HSE06 leaves a force of 0.9 eV/Å, net of any in the perfect cell, on an atom, so that state might gain up to some tenths of an eV by relaxing. At a charge of 0 a carrier has a wide orbital, which in so small a cell gains up to 0.11 eV too much by exchange with itself, so it may be bound that much less.", "The study in r²SCAN has this doubt. By a count of its electrons it could be a donor, but no run at a positive charge gave a state that is counted. r²SCAN's valence band lies above HSE06's, and may cover a donor level. So any level near that band may be wrong, and a positive charge may be stable."], "on_the_method": {"known_error": "Twenty donors' levels were 0.13 eV from measured ones on average, but the eight deeper than 0.1 eV were 0.3 off and the worst 1.2."}}, "run_times": {"this_property": ["Our DFT code, r²SCAN single point (16 atoms, 36 k-points): 16 s on 4 vCPUs (Intel Xeon Platinum 8488C).", "Our DFT code, HSE06 single point with band energies (16 atoms, 54 k-points, bands at 3 k-points): 4.8 min on 16 vCPUs (Intel Xeon).", "Our DFT code, r²SCAN single point with band energies (16 atoms, 64 k-points, bands at 4 k-points): 5 s on 16 vCPUs (AMD EPYC).", "Our DFT code, r²SCAN DFPT Γ-point phonons, permittivity and Born charges with their ground state (16 atoms, 96 k-points, 504-point k-mesh for the density and further k-points of its own for the field's response): 4.5 min on 16 vCPUs (AMD EPYC).", "pydefect, finite-size charge corrections, 10 runs: 2 to 4 s each on 4 vCPUs, summing to 26 s.", "Its runs, timed or not, include those on the perfect crystal, and the semilocal search for the defect's structures."]}}